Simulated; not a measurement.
{"formula": "Bi2CuO4", "space_group": "I4/mmm", "property": "magnetic ground state among collinear orders", "method": {"name": "r²SCAN+U (U = 3 eV on Cu)", "program": "dft", "known_error": "It can choose the wrong order, or give one to a crystal that really has none, and on three antiferromagnets of divalent Cu in our tests, r²SCAN with a U made the strongest coupling 1.3 to 1.9 times the measured one. Its competing phases and elements may have used any of our builds. Put on one zero, their energies agreed within 0.13 meV per atom in nine of ten, but about one magnetic run in fifty ended in another state."}, "notes": ["The moments are spins alone, and a site's is that within a sphere whose radius is about 0.4 of its atom's shortest bond.", "The values with spin–orbit coupling rest on a further run, with no atom moved and the spins started along c. All the others leave it out.", "In our tests on ten oxides and oxychlorides of divalent Cu, the gap in r²SCAN with a U missed measured ones by 0.4 eV on average, and was from 1.0 too narrow to 0.4 too wide.", "Where Cu is beyond divalent, the gap and the moments can be false: r²SCAN with a U gave both to LaCuO₃, whose films are paramagnetic metals (Wang et al., arXiv:2504.07369, 2025)."], "caution": "Some of these results are doubtful; see the notes after them.", "structure": {"cell": {"a": 3.934, "c": 12.42}, "sites": [["Bi", "4e", 0, 0, 0.3519], ["Cu", "2a", 0, 0, 0], ["O", "4c", 0, 0.5, 0], ["O", "4d", 0, 0.5, 0.25]], "relaxed_in": "r²SCAN+U (U = 3 eV on Cu)", "starting_structure": "a calculated one from the Alexandria database"}, "values": {"magnetic_order": "antiferromagnetic", "kind_of_order_is_decided_in_this_method": true, "net_moment_μB_per_formula_unit": 0.0, "site_moments_μB": {"Cu": [0.57, -0.57]}, "with_spin_orbit": {"sizes_of_spin_moments_μB": {"Cu": 0.57}}, "without_it_on_the_same_k_points": {"sizes_of_spin_moments_μB": {"Cu": 0.57}}, "list_of_orders": [{"order": "the ground state's order (spins opposed in all of the Cu–Cu pairs at 3.93 Å and half at 6.81 Å)", "energy_meV_per_magnetic_atom": -164}, {"order": "spins opposed in half of the Cu–Cu pairs at 3.93 Å and half at 6.81 Å", "energy_meV_per_magnetic_atom": -69}, {"order": "no moments", "energy_meV_per_magnetic_atom": -7.2}, {"order": "parallel spins (0.4 μB on Cu)", "energy_meV_per_magnetic_atom": 0}]}, "ground_state": {"method": "r²SCAN+U", "program": "dft", "energy_above_hull_meV_per_atom": 121}, "notes_on_the_results": {"notes": ["By their coarse meshes of k-points, the list's energies can be several meV off.", "The crystal lies 121 meV per atom above another structure of this formula, a measured one (COD 1006031) in space group P4/ncc.", "Spins are opposed in all of the Cu–Cu pairs at 3.93 Å and in none at 5.56 Å. The spins form alternating (110) layers, 2.8 Å apart. The pairs that O bridges at over 140° are Cu–O–Cu at 3.93 Å (180°), all opposed.", "This is the lowest state found from five collinear starts. The list's distances and energies, per Cu, are from rougher runs with fewer k-points, on the structure relaxed from parallel spins. With the two compared states relaxed and with the full k-points, this state lies 160 meV per Cu below parallel spins. The list leaves out further states, from 0.0 up. In the list, the states at −7.2 and 0 are metals.", "The electrons with a U may settle in several states, and this is the lowest that a search found in this cell."]}}